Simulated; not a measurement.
{"series": "on bare Rh(111): MoCl₅ loses one Cl after another, the first as it arrives from the gas", "what_changes": "the number of ligands already lost", "about": "These values are gathered from the members' own records, and the series may have further members that aren't given here. A pair of members is compared in the methods that have both. The methods disagree on it if two put it in opposite orders, each by more than any stated margin, and it's otherwise too close to tell if one is within that margin. Signs are counted likewise. A percentage is null where the mean size is within the margin. Agreement between methods doesn't show that they're right.", "quantities": [{"quantity": "the barrier from the lowest earlier minimum on the surface to the saddle, in eV", "methods_and_checks": [{"for": ["0"], "about": "Plane-wave PAW DFT on slabs in the DFT code, with no zero-point terms. A learned potential proposed the structures, r²SCAN+rVV10 converged them, and any other method is a single point on those. This sort of step missed our check against measurements. Against 10 barriers from the gas to the dissociation of H₂, CH₄ and NH₃ on elemental metals, derived from experiments, r²SCAN+rVV10 was off by 0.34 eV on average (55% of their mean size), and too low in 9. Of 24 differences over 0.3 eV between those cases, r²SCAN+rVV10 had the right sign in 24, and was off by 0.26 eV (35%) on average. Most of the references are for a rigid face, where ours relaxes. That of H₂ on Ru is on the way in from the gas, where ours is a later saddle. No precursor was checked. RPBE has no dispersion term, so can put a state that dispersion binds, as it does a large adsorbed molecule, far too high. The methods' agreement is therefore also counted without it."}, {"for": ["1"], "about": "Plane-wave PAW DFT on slabs in the DFT code, with no zero-point terms. A learned potential proposed the structures, r²SCAN+rVV10 converged them, and any other method is a single point on those. This sort of step hasn't been checked against measurements. Where 17 of our saddles' energies from the gas were set against experiments, mostly for small molecules on silicon and metals, r²SCAN+rVV10 was off by 0.38 eV on average (70% of their mean size), and too low in 16. On the same structures the error was 0.30 eV (55%) in rev-vdW-DF2, 0.28 eV (51%) in RPBE. The methods' agreement is therefore also counted without them."}], "members": [{"member": "0", "note": "Its own record lists a doubt.", "r²SCAN+rVV10": 0.16, "rev-vdW-DF2": 0.15, "RPBE": 0.12}, {"member": "1", "note": "Its own record lists a doubt.", "r²SCAN+rVV10": 0.3, "rev-vdW-DF2": 0.3, "RPBE": 0.25}], "agreement": {"margin": 0.03, "rev-vdW-DF2 against r²SCAN+rVV10": {"on_each_member's_sign": {"agree": 2, "disagree": 0}, "on_each_pair's_order": {"agree": 1, "disagree": 0}, "mean_difference": -0.005, "mean_absolute_difference_as_percent_of_the_mean_size": 2.2, "mean_absolute_difference_in_changes_between_members_as_percent_of_their_mean_size": 7.1}, "RPBE against r²SCAN+rVV10": {"on_each_member's_sign": {"agree": 2, "disagree": 0}, "on_each_pair's_order": {"agree": 1, "disagree": 0}, "mean_difference": -0.045, "mean_absolute_difference_as_percent_of_the_mean_size": 19.6, "mean_absolute_difference_in_changes_between_members_as_percent_of_their_mean_size": 7.1}}}, {"quantity": "the largest rise on the whole way from the reactants to the products, any desorption included, in eV", "methods_and_checks": [{"for": ["0"], "about": "Plane-wave PAW DFT on slabs in the DFT code, with no zero-point terms. A learned potential proposed the structures, r²SCAN+rVV10 converged them, and any other method is a single point on those. This sort of step missed our check against measurements. Against 10 barriers from the gas to the dissociation of H₂, CH₄ and NH₃ on elemental metals, derived from experiments, r²SCAN+rVV10 was off by 0.34 eV on average (55% of their mean size), and too low in 9. Of 24 differences over 0.3 eV between those cases, r²SCAN+rVV10 had the right sign in 24, and was off by 0.26 eV (35%) on average. Most of the references are for a rigid face, where ours relaxes. That of H₂ on Ru is on the way in from the gas, where ours is a later saddle. No precursor was checked. RPBE has no dispersion term, so can put a state that dispersion binds, as it does a large adsorbed molecule, far too high. The methods' agreement is therefore also counted without it."}, {"for": ["1"], "about": "Plane-wave PAW DFT on slabs in the DFT code, with no zero-point terms. A learned potential proposed the structures, r²SCAN+rVV10 converged them, and any other method is a single point on those. This sort of step hasn't been checked against measurements. Where 17 of our saddles' energies from the gas were set against experiments, mostly for small molecules on silicon and metals, r²SCAN+rVV10 was off by 0.38 eV on average (70% of their mean size), and too low in 16. On the same structures the error was 0.30 eV (55%) in rev-vdW-DF2, 0.28 eV (51%) in RPBE. The methods' agreement is therefore also counted without them."}], "members": [{"member": "0", "note": "Its own record lists a doubt.", "r²SCAN+rVV10": 0.16, "rev-vdW-DF2": 0.15, "RPBE": 0.12}, {"member": "1", "note": "Its own record lists a doubt.", "r²SCAN+rVV10": 0.3, "rev-vdW-DF2": 0.3, "RPBE": 0.25}], "agreement": {"margin": 0.03, "rev-vdW-DF2 against r²SCAN+rVV10": {"on_each_member's_sign": {"agree": 2, "disagree": 0}, "on_each_pair's_order": {"agree": 1, "disagree": 0}, "mean_difference": -0.005, "mean_absolute_difference_as_percent_of_the_mean_size": 2.2, "mean_absolute_difference_in_changes_between_members_as_percent_of_their_mean_size": 7.1}, "RPBE against r²SCAN+rVV10": {"on_each_member's_sign": {"agree": 2, "disagree": 0}, "on_each_pair's_order": {"agree": 1, "disagree": 0}, "mean_difference": -0.045, "mean_absolute_difference_as_percent_of_the_mean_size": 19.6, "mean_absolute_difference_in_changes_between_members_as_percent_of_their_mean_size": 7.1}}}, {"quantity": "the reaction energy, in eV", "methods_and_checks": [{"for": ["0"], "about": "Plane-wave PAW DFT on slabs in the DFT code, with no zero-point terms. A learned potential proposed the structures, r²SCAN+rVV10 converged them, and any other method is a single point on those. This sort of step missed our check against measurements. Against 10 barriers from the gas to the dissociation of H₂, CH₄ and NH₃ on elemental metals, derived from experiments, r²SCAN+rVV10 was off by 0.34 eV on average (55% of their mean size), and too low in 9. Of 24 differences over 0.3 eV between those cases, r²SCAN+rVV10 had the right sign in 24, and was off by 0.26 eV (35%) on average. Most of the references are for a rigid face, where ours relaxes. That of H₂ on Ru is on the way in from the gas, where ours is a later saddle. No precursor was checked. RPBE has no dispersion term, so can put a state that dispersion binds, as it does a large adsorbed molecule, far too high. The methods' agreement is therefore also counted without it."}, {"for": ["1"], "about": "Plane-wave PAW DFT on slabs in the DFT code, with no zero-point terms. A learned potential proposed the structures, r²SCAN+rVV10 converged them, and any other method is a single point on those. This sort of step hasn't been checked against measurements. Where 17 of our saddles' energies from the gas were set against experiments, mostly for small molecules on silicon and metals, r²SCAN+rVV10 was off by 0.38 eV on average (70% of their mean size), and too low in 16. On the same structures the error was 0.30 eV (55%) in rev-vdW-DF2, 0.28 eV (51%) in RPBE. The methods' agreement is therefore also counted without them."}], "members": [{"member": "0", "note": "Its own record lists a doubt. In RPBE another of its products lies lower.", "r²SCAN+rVV10": -5.44, "rev-vdW-DF2": -4.58, "RPBE": -2.07}, {"member": "1", "note": "Its own record lists a doubt.", "r²SCAN+rVV10": -0.09, "rev-vdW-DF2": -0.27, "RPBE": -0.34}], "agreement": {"margin": 0.03, "rev-vdW-DF2 against r²SCAN+rVV10": {"on_each_member's_sign": {"agree": 2, "disagree": 0}, "on_each_pair's_order": {"agree": 1, "disagree": 0}, "mean_difference": 0.34, "mean_absolute_difference_as_percent_of_the_mean_size": 18.8, "mean_absolute_difference_in_changes_between_members_as_percent_of_their_mean_size": 19.4}, "RPBE against r²SCAN+rVV10": {"on_each_member's_sign": {"agree": 2, "disagree": 0}, "on_each_pair's_order": {"agree": 1, "disagree": 0}, "mean_difference": 1.56, "mean_absolute_difference_as_percent_of_the_mean_size": 65.5, "mean_absolute_difference_in_changes_between_members_as_percent_of_their_mean_size": 67.7}}}]}